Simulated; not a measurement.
{"formula": "BaBeTh2N4", "space_group": "Cmcm", "property": "electric field gradients and quadrupole couplings", "method": {"name": "r²SCAN", "program": "dft", "known_error": "In our tests on 74 crystals, 83 quadrupole couplings of various elements lay typically 10% from the measured ones, and within 25% four times in five, though small ones can be far off."}, "notes": ["The gradients are for atoms at rest. Vzz is the tensor's principal value of largest size. A coupling is the size of eQVzz/h, for the isotope's tabulated quadrupole moment Q (Stone, IAEA, INDC(NDS)-0833, 2021). A site's number counts its element's sites in the structure's order.", "Spin–orbit coupling is left out, which can move the gradients at and beside Th. In our tests it moved some heavy elements' by next to nothing, and Bi's in Bi₂Se₃ by over half.", "We haven't compared a gradient at Th with measurement, so the known error doesn't cover it.", "The remaining notes are on the crystal's structure and ground state.", "The gap in r²SCAN is typically 20 to 30% too narrow, by our tests.", "With spin–orbit coupling a gap in r²SCAN is usually too narrow, so it needn't be nearer the real one than the gap without."], "caution": "Some of these results are doubtful; see the notes after them.", "structure": {"cell": {"a": 3.704, "b": 12.376, "c": 11.62}, "sites": [["Ba", "4c", 0, 0.0937, 0.25], ["Be", "4c", 0, 0.8072, 0.25], ["Th", "8f", 0, 0.3671, 0.0579], ["N", "4a", 0, 0, 0], ["N", "4c", 0, 0.4112, 0.25], ["N", "8f", 0, 0.2505, 0.6199]], "relaxed_in": "r²SCAN", "starting_structure": "a calculated one from the Alexandria database"}, "values": {"sites": {"Ba": {"Vzz_1e21_V_per_m2": 9.59, "asymmetry": 0.85, "isotope": "137Ba", "quadrupole_coupling_size_MHz": 54.7, "highest_NQR_line_MHz": 30.5}, "Be": {"Vzz_1e21_V_per_m2": -0.95, "asymmetry": 0.22, "isotope": "9Be", "quadrupole_coupling_size_MHz": 1.21, "highest_NQR_line_MHz": 0.612}, "Th": {"Vzz_1e21_V_per_m2": 17.1, "asymmetry": 0.14, "isotope": "229Th", "quadrupole_coupling_size_MHz": 1288, "highest_NQR_line_MHz": 385}, "N1": {"Vzz_1e21_V_per_m2": 3.4, "asymmetry": 0.36, "Vzz_axis": "at 89° to its shortest bond (to Th)", "isotope": "14N", "quadrupole_coupling_size_MHz": 1.68, "highest_NQR_line_MHz": 1.41}, "N2": {"Vzz_1e21_V_per_m2": -5.84, "asymmetry": 0.36, "Vzz_axis": "along c", "isotope": "14N", "quadrupole_coupling_size_MHz": 2.89, "highest_NQR_line_MHz": 2.43}, "N3": {"Vzz_1e21_V_per_m2": 1.03, "asymmetry": 0.01, "Vzz_axis": "at 75° to its shortest bond (to Be)", "isotope": "14N", "quadrupole_coupling_size_MHz": 0.509, "highest_NQR_line_MHz": 0.383}}}, "ground_state": {"method": "r²SCAN", "program": "dft", "energy_above_hull_meV_per_atom": 7, "magnetic_order": "none"}, "notes_on_the_results": {"notes": ["By Löwdin's projections, N1's p orbital along the axis of Vzz holds 1.33 electrons, and the two across it 1.41 each on average; N2's p orbital along the axis of Vzz holds 1.44 electrons, and the two across it 1.32 each on average; N3's p orbital along the axis of Vzz holds 1.37 electrons, and the two across it 1.41 each on average. These counts move charge from anions to cations, so they compare only between sites with like neighbours, and to about 0.03 electron. In our tests an imbalance of under 0.2 electron followed the gradient poorly.", "Where the asymmetry is near 1, Vzz's sign and axis say little."]}, "run_times": {"this_property": ["r²SCAN single point with electric field gradients (16 atoms, 180 k-points): 17 s on 4 vCPUs (AMD EPYC).", "r²SCAN single point (16 atoms, 180 k-points): 24 s on 4 vCPUs (AMD EPYC).", "Together these used 2.7 vCPU-minutes."]}}